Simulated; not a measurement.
{"formula": "Ni2RhPd", "space_group": "I4/mmm", "property": "Bader charges", "method": {"name": "r²SCAN, with Bader's analysis of the density", "program": "our DFT code", "known_error": "In our tests on over 100 crystals, our DFT code's and VASP's mean charges of an element differed by 0.01 e in the median, and by about 0.3 e at most, in perchlorates, where our DFT code's match a calculation with all the electrons."}, "notes": ["A Bader charge is not an oxidation state: in a salt it's usually smaller, and in an alloy it also counts how the atoms share the space.", "Our own script averages the atoms' charges, and gives any maximum of the density on a bond between two like atoms of a non-metal or metalloid to those atoms.", "Electrons between the atoms, as in an electride, count as an atom's unless the density has a maximum there.", "The remaining notes are on the crystal's structure and ground state.", "r²SCAN can give a metal moments that are too large, or that the real one lacks, and can choose the wrong order."], "caution": "The crystal's structure or ground state is in some doubt; see the notes after the results.", "values": {"mean_charges_e": {"Ni": 0.23, "Rh": -0.18, "Pd": -0.28}, "mean_basin_volumes_Å3": {"Ni": 10.6, "Rh": 14.8, "Pd": 14.6}}, "structure": {"cell": {"a": 3.761, "c": 7.156}, "sites": [["Ni", "4d", 0, 0.5, 0.25], ["Rh", "2a", 0, 0, 0], ["Pd", "2b", 0, 0, 0.5]], "relaxed_in": "r²SCAN", "starting_structure": "a calculated one from the Alexandria database"}, "ground_state": {"method": "r²SCAN", "program": "our DFT code", "energy_above_hull_meV_per_atom": 56, "magnetic_order": "ferromagnetic"}, "notes_on_the_results": {"notes": ["The remaining notes are on the crystal's structure and ground state.", "The ground state leaves out spin–orbit coupling, which is strong on Rh, and can change or remove the moments, and with them the order and any gap."]}, "run_times": {"this_property": ["Our DFT code, r²SCAN single point with Bader charges (4 atoms, 4,500 k-points, spin-polarised): 3.8 min on 4 vCPUs (Intel Xeon)."]}}